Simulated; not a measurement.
{"formula": "CaRu2SiAs", "space_group": "I4mm", "property": "Bader charges", "method": {"name": "r²SCAN, with Bader's analysis of the density", "program": "our DFT code", "known_error": "In our tests on over 100 crystals, our DFT code's and VASP's mean charges of an element differed by 0.01 e in the median, and by about 0.3 e at most, in perchlorates, where our DFT code's match a calculation with all the electrons."}, "notes": ["A Bader charge is not an oxidation state: in a salt it's usually smaller, and in an alloy it also counts how the atoms share the space.", "Our own script averages the atoms' charges, and gives any maximum of the density on a bond between two like atoms of a non-metal or metalloid to those atoms.", "Electrons between the atoms, as in an electride, count as an atom's unless the density has a maximum there."], "structure": {"cell": {"a": 4.177, "c": 9.927}, "sites": [["Ca", "2a", 0, 0, 0], ["Ru", "4b", 0, 0.5, 0.2475], ["Si", "2a", 0, 0, 0.6387], ["As", "2a", 0, 0, 0.3714]], "relaxed_in": "r²SCAN", "starting_structure": "a calculated one from the Open Quantum Materials Database"}, "values": {"mean_charges_e": {"Ca": 1.42, "Ru": -0.7, "Si": 0.51, "As": -0.53}, "mean_basin_volumes_Å3": {"Ca": 13.1, "Ru": 19.6, "Si": 14.3, "As": 19.9}}, "ground_state": {"method": "r²SCAN", "program": "our DFT code", "energy_above_hull_meV_per_atom": 8, "magnetic_order": "none"}, "run_times": {"this_property": ["Our DFT code, r²SCAN single point with Bader charges (5 atoms, 1,125 k-points): 22 s on 4 vCPUs (AMD EPYC)."]}}